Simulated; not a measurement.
{"formula": "Cs2Pm2PuS6", "space_group": "C2/m", "property": "band gap", "method": {"name": "HSE06, without phonons or spin–orbit coupling", "program": "Our DFT code (and our DFT code for the ground state's spin–orbit coupling)", "known_error": "We have no test on such magnets, and in our tests on four magnetic dioxides of actinides HSE06 missed the measured gap by 0.3 eV on average."}, "notes": ["Whether the gap is direct is judged in the zone of the magnetic cell, which is twice as large as the crystal's primitive cell and folds its bands.", "Real 4f levels can lie within the gap, and absorb light below it.", "Spin–orbit coupling, which is left out, splits a partly filled f shell, and may change this gap markedly.", "The remaining notes are on the crystal's structure and ground state.", "Pm is calculated as trivalent, with its 4f electrons held in the core, so their moment and levels are left out. Its PAW file is pslibrary's, regenerated with an added f projector that was set by agreement with VASP.", "A partly filled 5f shell has several states in r²SCAN, and a calculation can end in one that is up to 0.1 eV per atom above the lowest, with another gap and another ranking of the magnetic orders.", "r²SCAN puts the filled 5f levels of plutonium too high and the empty ones too low, so the real gap may be much wider than r²SCAN's.", "r²SCAN+rVV10 can choose the wrong magnetic order, or give one to a crystal that really has none."], "caution": "The crystal's structure or ground state is in some doubt; see the notes after the results.", "structure": {"cell": {"a": 7.091, "b": 12.285, "c": 8.512, "beta": 106.68}, "sites": [["Cs", "4g", 0, 0.1699, 0], ["Pm", "4h", 0, 0.3337, 0.5], ["Pu", "2c", 0, 0, 0.5], ["S", "4i", 0.2567, 0, 0.3195], ["S", "8j", 0.2212, 0.1613, 0.6807]], "relaxed_in": "r²SCAN+rVV10", "starting_structure": "a calculated one from the Alexandria database"}, "values": {"band_gap_eV": 2.18, "gap_type": "indirect", "least_direct_gap_eV": 2.21, "band_gap_with_spin_orbit_eV": null}, "ground_state": {"method": "r²SCAN+rVV10", "program": "Our DFT code, and our DFT code for spin–orbit coupling", "energy_above_hull_meV_per_atom": 20, "band_gap_eV": 0.91, "band_gap_with_spin_orbit_eV": 0.85, "magnetic_order_without_4f_moments": "antiferromagnetic"}, "notes_on_the_results": {"notes": ["HSE06 with spin–orbit coupling isn't set up here for magnets. The change that the coupling makes in r²SCAN+rVV10 would leave a gap of 2.12 eV, but what it does to this partly filled shell there needn't hold in HSE06.", "The remaining notes are on the crystal's structure and ground state.", "The ground state's moments on plutonium are the spins alone, without the orbital moments that spin–orbit coupling brings. The real moments on plutonium, and their order, may be quite different, or they may vanish.", "In its magnetic order, a distortion strains the crystal by up to 0.4% and shifts atoms by up to 0.01 Å, which is averaged out in the structure that is given.", "The earlier builds can't add it with PAW files that hold 4f electrons in the core. The runs started from the ground state's moments, but not from its filling of the f orbitals, and may have ended in another. The two runs' gaps are 0.93 eV with the coupling and 0.99 eV without it, and the gap that is given adds that change to the ground state's own. The run with the coupling was started afresh, and also from the state without it. The starts ended within 0.1 meV per atom of each other, and the first is given. The spins' common axis was held where it started, and another may be lower in energy."]}, "run_times": {"this_property": ["Our DFT code, HSE06 single point with band energies, 2 runs (22 atoms, 12 k-points, bands at 7 k-points, spin-polarised): 11 to 17 min each on 32 vCPUs (AMD EPYC).", "Our DFT code, PBEsol+U single point, with its SCF unconverged (22 atoms, 4 k-points, spin-polarised): 36 s on 4 vCPUs (AMD EPYC).", "Our DFT code, PBEsol+U single point, 2 runs (22 atoms, 4 k-points, spin-polarised): 9 to 98 s each on 4 vCPUs (AMD EPYC).", "Our DFT code, PBEsol+U search for the lowest filling of the orbitals (22 atoms, 4 k-points, spin-polarised, light settings): 2.2 min on 4 vCPUs (AMD EPYC).", "Together these used 16 vCPU-hours."]}}